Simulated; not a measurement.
{"fragment": "SiH3", "formula": "SiH3", "covered_by": "CH2CHCH2*, 6 in the cell, or 5.2 a nm²", "face": "NiSi₂(111)", "about": "Part of a network of reactions for the thermal atomic layer deposition of NiSi2 on itself. The slab was cut from the crystal at rev-vdW-DF2's lattice (a = 5.437 Å), and is 10.9 Å thick, with its lowest 50% of atoms held and Si outermost. In rev-vdW-DF2 it had the lowest surface energy of 18 endings of 9 low-index faces that aren't polar, each in its smallest cell, at chemical potentials midway between those of the film's equilibria with its two neighbouring solids. In rev-vdW-DF2's tests of this slab with Cl, CO and an adatom, a finer k-mesh than the energies' moved an energy of adsorption by up to 0.02 eV (2.5%), a wider cell (where the site was the same) by 0.009 eV (1.1%), and more held layers by 0.01 eV (1.2%), where the percentages are of those energies' mean size.", "method": "Plane-wave PAW DFT in our DFT code. rev-vdW-DF2 made the structures and vibrations, from starts that learned potentials proposed, and r²SCAN+rVV10, optB88-vdW and RPBE are single points on those structures. optB88-vdW is close kin to rev-vdW-DF2, so their agreement shows little. RPBE has no dispersion, so it binds large fragments too weakly, to the slab and to each other. A star marks what is adsorbed. Energies are electronic, with no zero-point energy unless they say so. PET-MAD ran with D3 dispersion. The slab is Ni36Si72, with its lowest 54 atoms held, in a cell of 1.15 nm² by 30 Å, with a dipole correction. Its k-mesh is 2×2 shifted for structures and 3×3 shifted for energies, which are extrapolated from a Gaussian smearing of 0.2 eV. Each energy had a search for lower electronic states. rev-vdW-DF2's also tested for a magnet, and the other methods have spin only where it found one. In a bond or a structure the slab's atoms are marked (s) and the layer's (l), and z is from the slab's highest atom under the layer alone. Atoms count as bonded within 1.22 times the sum of their covalent radii plus 0.1 Å, and hollows of different stacking aren't told apart. Wavenumbers are with the slab held still, so by the reduced mass the stretch of a bond to one of its atoms is too low, by up to about half where that atom is much the lighter. The layer is held still too, so the stretch of a heavy atom's bond to one of its light atoms can be several times too low. The layer's copies are spectators, and whatever the equation names is added to them. Every structure has that same count, which stay whole on the slab but are arranged anew, and its energy is taken against the layer alone, as its own search arranged it, which needn't be the lowest way. What is added can squeeze the spectators into the rest of a small cell, which can cost more than on a wide face at this coverage. Only a metal atom that is added, bare or in a complex, may bond to spectators, and not if one of its ligands is their like. Any other bond to one counts as another species, and so as another step. Whether such a layer would form, or last at a process's temperature, isn't tested here.", "the_layer_alone_in_rev-vdW-DF2": {"copies_by_their_bonds": {"C to 1 Si": 4, "C to 1 Si (×3)": 2}, "it_rebuilds_the_face": "It moves atoms of the slab by up to about 0.9 Å."}, "known_errors": ["Against 9 binding energies of H, O and small molecules on Ru, Rh and Ir, derived from measurements, the mean absolute error was 0.33 eV (29% of the mean size) in rev-vdW-DF2, 0.49 (43%) in r²SCAN+rVV10, 0.33 (29%) in optB88-vdW and 0.29 (25%) in RPBE. In rev-vdW-DF2, all of them were too strong. RPBE's error is mostly that of NH₃ and two alkanes, which it binds too weakly or not at all. In rev-vdW-DF2, 7 differences between them of over 0.2 eV (0.61 on average) were 25% off, and 100% had the right sign. So rev-vdW-DF2 missed our pass mark (0.2 eV and 25%, with differences under 50% off and 85% right in sign). Trends between faces are barely tested. No measured case had a halogen, a precursor or a large ligand, or was on Mo or a compound.", "That check is of clean faces. Among spectators only two values were checked, water's binding among O on Ru and CO's barrier to burning among O on Rh (with 0.44 of a layer, against the measured 0.5), and the mean absolute error was 0.18 eV (20% of the mean size) in rev-vdW-DF2, 0.33 (37%) in r²SCAN+rVV10, 0.18 (21%) in optB88-vdW and 0.27 (30%) in RPBE. These are too few for a pass.", "A lower arrangement may exist. A fragment that is no step's reactant has seldom had such a start.", "Of 161 random states and tops on covered faces, a search twice as long from another seed found one lower by over 0.1 eV for 29 (18%), by 1.12 eV at most, and only a higher one for 25. It found one for 1 of the 2 that had none.", "In 14 random cases with no spin in the narrower cells, VASP's r²SCAN+rVV10 gave the saddles' heights over their two ends within 0.008 eV of this program's on average (1.0% of their mean size), and 0.04 eV at worst."], "search": "The learned potential PET-MAD relaxed 121 starts, and then 64 changes to the lowest. Some were set aside, as it bonded to a spectator (9 starts); a spectator broke up (5 starts); two spectators came within bonding distance (3 starts); it broke up (2 starts); a spectator rose out of contact with the slab (2 starts); one of the slab's atoms left its site (1 start). Another learned potential relaxed the lowest again. DFT relaxed 3 of the proposed structures.", "reaction": "SiH4(g) → SiH3* + 0.5 H2(g)", "its_energy_eV": {"covered": {"rev-vdW-DF2": -0.16, "r²SCAN+rVV10": -0.37, "optB88-vdW": -0.11, "RPBE": 0.71, "range": "1.08 eV, 320% of their mean size (0.26 eV without RPBE)", "signs": "differ, but only by RPBE's"}, "clean": {"rev-vdW-DF2": -0.65, "r²SCAN+rVV10": -0.75, "optB88-vdW": -0.67, "RPBE": -0.29}}, "rise_from_the_clean_face_eV": {"rev-vdW-DF2": 0.49, "r²SCAN+rVV10": 0.39, "optB88-vdW": 0.56, "RPBE": 1.0, "range": "0.61 eV, 100% of their mean size (0.17 eV without RPBE)", "signs": "agree"}, "in_rev-vdW-DF2": {"bonded": "Si to 1 Si", "bonded_on_the_clean_face": "Si to 1 Si", "bonds_to_the_slab_Å": {"Si1–Si(s)": [2.38]}, "own_bonds_Å": {"Si1–H2": 1.49, "Si1–H3": 1.5, "Si1–H4": 1.49}, "bader_charge_e": -0.03, "bader_charges_e": {"Si1": 1.91, "H2": -0.65, "H3": -0.65, "H4": -0.65}, "work_function_eV": {"the_layer_alone": 3.99, "with_it": 4.07}, "wavenumbers_cm-1": "138 144 206 263 466 497 839 901 918 2122 2160 2190", "to_the_nearest_spectators_Å": ["H4–H(l) 1.90", "Si1–H(l) 2.61", "Si1–H(l) 2.74"], "structure_Å": "Si1 0.00 0.00 1.73; H2 -0.67 1.23 2.24; H3 1.20 -0.20 2.61; H4 -0.93 -1.13 2.01; Si(s) 0.39 0.05 -0.61; H(l) -2.09 -2.61 1.76; H(l) 1.36 2.20 1.33; H(l) 2.68 -0.07 1.16"}, "notes_on_the_results": {"doubts": ["SiH3*, with the layer, moves an atom of the slab by about 1.04 Å, so it doesn't simply lie on the face as that was cut."]}, "run_times": ["a search for a fragment's layers with the learned potential PET-MAD (196 atoms): 9,263 s on 16 vCPUs (AMD EPYC).", "anneals by molecular dynamics, and relaxations with a learned potential, and not DFT (156 atoms): 119 s on one shared H100.", "relaxations with a learned potential, and not DFT, 2 runs (156 to 160 atoms): 1 to 2 s each on one shared H100.", "rev-vdW-DF2 relaxation of a slab in our DFT code, 8 runs (156 to 160 atoms): 159 to 388 s each on 16 vCPUs (AMD EPYC, Intel Xeon).", "rev-vdW-DF2 single point on a slab in our DFT code, with a search for lower electronic states, 3 runs (156 to 160 atoms): 41 to 1,064 s each on 16 vCPUs (AMD EPYC, Intel Xeon).", "a search for a fragment's poses with the learned potential PET-MAD (112 atoms): 227 s on 16 vCPUs (AMD EPYC).", "a search for a fragment's poses among spectators with the learned potential PET-MAD (160 atoms): 2,340 s on 16 vCPUs (AMD EPYC).", "r²SCAN+rVV10 single point on a slab in our DFT code, with a search for lower electronic states, 2 runs (156 to 160 atoms): 278 to 301 s each on 16 vCPUs (AMD EPYC, Intel Xeon).", "optB88-vdW single point on a slab in our DFT code, with a search for lower electronic states, 2 runs (156 to 160 atoms): 101 to 139 s each on 16 vCPUs (AMD EPYC, Intel Xeon).", "RPBE single point on a slab in our DFT code, with a search for lower electronic states, 2 runs (156 to 160 atoms): 98 to 137 s each on 16 vCPUs (AMD EPYC, Intel Xeon).", "rev-vdW-DF2 force constants of an adsorbate by finite differences in our DFT code (160 atoms): 441 s on 16 vCPUs (Intel Xeon)."]}